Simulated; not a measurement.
{"formula": "GdScO3", "space_group": "Pnma", "property": "formation and cohesive energy", "units": {"formation energy": "eV per atom", "cohesive energy": "eV per atom"}, "notes": ["The measured volume is a single paper's, mostly at room temperature, and other papers' can differ from it by 1 or 2%.", "These energies are for 0 K, without zero-point motion, and without spin–orbit coupling unless their method names it.", "The starting structure is a measured one from the Crystallography Open Database, with 20 atoms in the primitive cell.", "Each ground state has the lowest of a few collinear magnetic orders, which needn't be the real crystal's.", "A method without structure_from relaxed the crystal itself. Its time sums all of its runs on this crystal, with any search of magnetic orders. A method with structure_from starts from that ground state, whose runs its time leaves out, and so does one with relaxed_again_from, which then relaxes the crystal by its own method. Runs on elements and free atoms, which many crystals share, are mostly left out too. Machines differ, so like runs' times can differ severalfold. K-points are counted before symmetry."], "calculated": {"the local density approximation": [{"method": "LDA", "program": "our DFT code", "notes": ["Its PAW files were made for PBE, and in tests two programs' LDA formation energies typically differed by 0.01 eV per atom, and by 0.02 in oxides."], "values": {"formation energy": -3.879}, "magnetic_order": "antiferromagnetic", "vCPU_hours": 1.3, "longest_run": "Our DFT code, LDA single point (20 atoms, 180 k-points, spin-polarised): 67 s on 16 vCPUs (Intel Xeon)", "notes_on_the_results": {"notes": ["Its formation energy is from hcp Gd (space group P6_3/mmc, antiferromagnetic in LDA, unlike the real metal), hcp Sc (space group P6_3/mmc) and O₂ molecules."]}}], "GGAs": [{"method": "BLYP", "program": "our DFT code", "values": {"formation energy": -3.638}, "magnetic_order": "antiferromagnetic", "vCPU_hours": 1.1, "longest_run": "Our DFT code, BLYP single point (20 atoms, 150 k-points, spin-polarised): 66 s on 4 vCPUs (AMD EPYC)", "notes_on_the_results": {"notes": ["Its formation energy is from hcp Gd (space group P6_3/mmc, antiferromagnetic in BLYP, unlike the real metal), hcp Sc (space group P6_3/mmc) and O₂ molecules."]}}, {"method": "PBE", "program": "VASP 6.6.1", "values": {"formation energy": -3.495}, "magnetic_order": "antiferromagnetic", "notes_on_the_results": {"notes": ["Its formation energy is from hcp Gd (space group P6_3/mmc, antiferromagnetic in PBE, unlike the real metal), hcp Sc (space group P6_3/mmc) and O₂ molecules."]}}, {"method": "PBE", "program": "our DFT code", "values": {"formation energy": -3.491}, "magnetic_order": "antiferromagnetic", "vCPU_hours": 1.1, "longest_run": "Our DFT code, PBE single point (20 atoms, 150 k-points, spin-polarised): 64 s on 4 vCPUs (AMD EPYC)", "notes_on_the_results": {"notes": ["Its formation energy is from hcp Gd (space group P6_3/mmc, antiferromagnetic in PBE, unlike the real metal), hcp Sc (space group P6_3/mmc) and O₂ molecules."]}}, {"method": "PBEsol", "program": "our DFT code", "values": {"formation energy": -3.595}, "magnetic_order": "antiferromagnetic", "vCPU_hours": 0.85, "longest_run": "Our DFT code, PBEsol single point (20 atoms, 150 k-points, spin-polarised): 56 s on 4 vCPUs (AMD EPYC)", "notes_on_the_results": {"notes": ["Its formation energy is from hcp Gd (space group P6_3/mmc, antiferromagnetic in PBEsol, unlike the real metal), hcp Sc (space group P6_3/mmc) and O₂ molecules."]}}, {"method": "PBEsol", "program": "VASP 6.6.1", "values": {"formation energy": -3.603}, "magnetic_order": "antiferromagnetic", "notes_on_the_results": {"notes": ["Its formation energy is from hcp Gd (space group P6_3/mmc, antiferromagnetic in PBEsol, unlike the real metal), hcp Sc (space group P6_3/mmc) and O₂ molecules."]}}, {"method": "revPBE", "program": "our DFT code", "values": {"formation energy": -3.325}, "magnetic_order": "antiferromagnetic", "vCPU_hours": 0.96, "longest_run": "Our DFT code, revPBE single point (20 atoms, 150 k-points, spin-polarised): 85 s on 4 vCPUs (Intel Xeon)", "notes_on_the_results": {"notes": ["Its formation energy is from ferromagnetic hcp Gd (space group P6_3/mmc), hcp Sc (space group P6_3/mmc, ferromagnetic in revPBE, unlike the real metal) and O₂ molecules."]}}, {"method": "RPBE", "program": "our DFT code", "values": {"formation energy": -3.305}, "magnetic_order": "antiferromagnetic", "vCPU_hours": 1.5, "longest_run": "Our DFT code, RPBE single point (20 atoms, 150 k-points, spin-polarised): 76 s on 16 vCPUs (AMD EPYC)", "notes_on_the_results": {"notes": ["Its formation energy is from ferromagnetic hcp Gd (space group P6_3/mmc), hcp Sc (space group P6_3/mmc, ferromagnetic in RPBE, unlike the real metal) and O₂ molecules."]}}], "GGAs with dispersion forces": [{"method": "BEEF-vdW", "program": "VASP 6.6.1", "values": {"formation energy": -3.546}, "magnetic_order": "antiferromagnetic", "notes_on_the_results": {"notes": ["Its formation energy is from hcp Gd (space group P6_3/mmc, antiferromagnetic in BEEF-vdW, unlike the real metal), hcp Sc (space group P6_3/mmc, ferromagnetic in BEEF-vdW, unlike the real metal) and O₂ molecules."]}}, {"method": "optB86b-vdW", "program": "VASP 6.6.1", "values": {"formation energy": -3.732}, "magnetic_order": "antiferromagnetic", "notes_on_the_results": {"notes": ["Its formation energy is from hcp Gd (space group P6_3/mmc, antiferromagnetic in optB86b-vdW, unlike the real metal), hcp Sc (space group P6_3/mmc) and O₂ molecules."]}}, {"method": "optB88-vdW", "program": "VASP 6.6.1", "values": {"formation energy": -3.821}, "magnetic_order": "antiferromagnetic", "notes_on_the_results": {"notes": ["Its formation energy is from hcp Gd (space group P6_3/mmc, antiferromagnetic in optB88-vdW, unlike the real metal), hcp Sc (space group P6_3/mmc) and O₂ molecules."]}}, {"method": "PBE+D3", "program": "our DFT code", "values": {"formation energy": -3.594}, "magnetic_order": "antiferromagnetic", "vCPU_hours": 1.2, "longest_run": "Our DFT code, PBE+D3 single point (20 atoms, 150 k-points, spin-polarised): 71 s on 16 vCPUs (AMD EPYC)", "notes_on_the_results": {"notes": ["Its formation energy is from hcp Gd (space group P6_3/mmc, antiferromagnetic in PBE+D3, unlike the real metal), hcp Sc (space group P6_3/mmc) and O₂ molecules."]}}, {"method": "rev-vdW-DF2", "program": "VASP 6.6.1", "values": {"formation energy": -3.715}, "magnetic_order": "antiferromagnetic", "notes_on_the_results": {"notes": ["Its formation energy is from hcp Gd (space group P6_3/mmc, antiferromagnetic in rev-vdW-DF2, unlike the real metal), hcp Sc (space group P6_3/mmc) and O₂ molecules."]}}, {"method": "revPBE+D3", "program": "our DFT code", "values": {"formation energy": -3.53}, "magnetic_order": "antiferromagnetic", "vCPU_hours": 0.98, "longest_run": "Our DFT code, revPBE+D3 single point (20 atoms, 150 k-points, spin-polarised): 83 s on 4 vCPUs (Intel Xeon)", "notes_on_the_results": {"notes": ["Its formation energy is from hcp Gd (space group P6_3/mmc, antiferromagnetic in revPBE+D3, unlike the real metal), hcp Sc (space group P6_3/mmc) and O₂ molecules."]}}, {"method": "rVV10", "program": "VASP 6.6.1", "values": {"formation energy": -3.736}, "magnetic_order": "antiferromagnetic", "notes_on_the_results": {"notes": ["Its formation energy is from hcp Gd (space group P6_3/mmc, antiferromagnetic in rVV10, unlike the real metal), hcp Sc (space group P6_3/mmc) and O₂ molecules."]}}, {"method": "vdW-DF-cx", "program": "VASP 6.6.1", "values": {"formation energy": -3.677}, "magnetic_order": "antiferromagnetic", "notes_on_the_results": {"notes": ["Its formation energy is from hcp Gd (space group P6_3/mmc, antiferromagnetic in vdW-DF-cx, unlike the real metal), hcp Sc (space group P6_3/mmc) and O₂ molecules."]}}, {"method": "vdW-DF2", "program": "VASP 6.6.1", "values": {"formation energy": -3.858}, "magnetic_order": "antiferromagnetic", "notes_on_the_results": {"notes": ["Its formation energy is from hcp Gd (space group P6_3/mmc, antiferromagnetic in vdW-DF2, unlike the real metal), hcp Sc (space group P6_3/mmc) and O₂ molecules."]}}, {"method": "vdW-DF3-opt2", "program": "VASP 6.6.1", "values": {"formation energy": -3.752}, "magnetic_order": "antiferromagnetic", "notes_on_the_results": {"notes": ["Its formation energy is from hcp Gd (space group P6_3/mmc, antiferromagnetic in vdW-DF3-opt2, unlike the real metal), hcp Sc (space group P6_3/mmc) and O₂ molecules."]}}], "meta-GGAs": [{"method": "LAK", "program": "VASP 6.6.1", "values": {"formation energy": -3.784}, "magnetic_order": "antiferromagnetic", "notes_on_the_results": {"notes": ["Its formation energy is from ferromagnetic hcp Gd (space group P6_3/mmc), hcp Sc (space group P6_3/mmc, ferromagnetic in LAK, unlike the real metal) and O₂ molecules."]}}, {"method": "r²SCAN", "program": "our DFT code", "values": {"formation energy": -3.801, "cohesive energy": 7.11}, "magnetic_order": "antiferromagnetic", "vCPU_hours": 1.8, "longest_run": "Our DFT code, r²SCAN single point (20 atoms, 150 k-points, spin-polarised): 81 s on 16 vCPUs (Intel Xeon)", "notes_on_the_results": {"notes": ["Its formation energy is from ferromagnetic hcp Gd (space group P6_3/mmc), hcp Sc (space group P6_3/mmc, ferromagnetic in r²SCAN, unlike the real metal; the moments lower it by about 40 meV per atom) and O₂ molecules."]}}, {"method": "r²SCAN", "program": "VASP 6.6.1", "values": {"formation energy": -3.812, "cohesive energy": 7.1}, "magnetic_order": "antiferromagnetic", "notes_on_the_results": {"notes": ["Its formation energy is from ferromagnetic hcp Gd (space group P6_3/mmc), hcp Sc (space group P6_3/mmc, ferromagnetic in r²SCAN, unlike the real metal; the moments lower it by about 40 meV per atom) and O₂ molecules."]}}, {"method": "r²SCAN", "program": "ABINIT 10.8.3", "notes": ["With this program's PAW files, the formation energies of some oxides, nitrides and fluorides lay 0.04 to 0.07 eV per atom from another program's in tests."], "values": {"formation energy": -3.764}, "magnetic_order": "antiferromagnetic", "notes_on_the_results": {"notes": ["Its formation energy is from ferromagnetic hcp Gd (space group P6_3/mmc), hcp Sc (space group P6_3/mmc, ferromagnetic in r²SCAN, unlike the real metal; the moments lower it by about 40 meV per atom) and O₂ molecules."]}}, {"method": "r²SCAN+D3", "program": "our DFT code", "values": {"formation energy": -3.855}, "magnetic_order": "antiferromagnetic", "vCPU_hours": 1.8, "longest_run": "Our DFT code, r²SCAN+D3 single point (20 atoms, 150 k-points, spin-polarised): 48 s on 16 vCPUs (AMD EPYC)", "notes_on_the_results": {"notes": ["Its formation energy is from ferromagnetic hcp Gd (space group P6_3/mmc), hcp Sc (space group P6_3/mmc, ferromagnetic in r²SCAN+D3, unlike the real metal; the moments lower it by about 40 meV per atom) and O₂ molecules."]}}, {"method": "r²SCAN+D4", "program": "our DFT code", "values": {"formation energy": -3.865}, "magnetic_order": "antiferromagnetic", "vCPU_hours": 1.6, "longest_run": "Our DFT code, r²SCAN+D4 single point with band energies (20 atoms, 150 k-points, bands at 74 k-points, spin-polarised): 50 s on 16 vCPUs (AMD EPYC)", "notes_on_the_results": {"notes": ["Its formation energy is from ferromagnetic hcp Gd (space group P6_3/mmc), hcp Sc (space group P6_3/mmc, ferromagnetic in r²SCAN+D4, unlike the real metal; the moments lower it by about 40 meV per atom) and O₂ molecules."]}}, {"method": "r²SCAN+rVV10", "program": "our DFT code", "values": {"formation energy": -3.869, "cohesive energy": 7.28}, "magnetic_order": "antiferromagnetic", "vCPU_hours": 1.6, "longest_run": "Our DFT code, r²SCAN+rVV10 single point (40 atoms, 16 k-points, spin-polarised, light settings): 57 s on 16 vCPUs (AMD EPYC)", "notes_on_the_results": {"notes": ["Its formation energy is from ferromagnetic hcp Gd (space group P6_3/mmc), hcp Sc (space group P6_3/mmc, ferromagnetic in r²SCAN+rVV10, unlike the real metal; the moments lower it by about 40 meV per atom) and O₂ molecules."]}}], "hybrid functionals": [{"method": "B3LYP", "program": "our DFT code", "values": {"formation energy": -3.833}, "magnetic_order": "antiferromagnetic, undecided", "vCPU_hours": 5.1, "longest_run": "Our DFT code, B3LYP single point (20 atoms, 18 k-points, spin-polarised): 3.3 min on 16 vCPUs (AMD EPYC)", "notes_on_the_results": {"notes": ["Its formation energy is from ferromagnetic hcp Gd (space group P6_3/mmc), hcp Sc (space group P6_3/mmc, ferromagnetic in the lowest state that our search found in B3LYP, unlike the real metal) and O₂ molecules."]}}, {"method": "HSE06", "program": "our DFT code", "values": {"formation energy": -3.643}, "magnetic_order": "antiferromagnetic, undecided", "vCPU_hours": 4.7, "longest_run": "Our DFT code, HSE06 single point (20 atoms, 18 k-points, spin-polarised): 3.0 min on 16 vCPUs (Intel Xeon)", "notes_on_the_results": {"notes": ["Its formation energy is from ferromagnetic hcp Gd (space group P6_3/mmc), hcp Sc (space group P6_3/mmc, ferromagnetic in the lowest state that our search found in HSE06, unlike the real metal; the moments lower it by about 60 meV per atom) and O₂ molecules."]}}, {"method": "HSE06+D3", "program": "our DFT code", "values": {"formation energy": -3.761}, "magnetic_order": "antiferromagnetic", "vCPU_hours": 5.9, "longest_run": "Our DFT code, HSE06+D3 relaxation (20 atoms, 18 k-points, spin-polarised, 6 steps): 4.3 min on 16 vCPUs (Intel Xeon)", "notes_on_the_results": {"notes": ["Its formation energy is from ferromagnetic hcp Gd (space group P6_3/mmc), hcp Sc (space group P6_3/mmc, ferromagnetic in the lowest state that our search found in HSE06+D3, unlike the real metal; the moments lower it by about 60 meV per atom) and O₂ molecules."]}}, {"method": "HSEsol", "program": "our DFT code", "values": {"formation energy": -3.752}, "magnetic_order": "antiferromagnetic", "vCPU_hours": 6.7, "longest_run": "Our DFT code, HSEsol relaxation (20 atoms, 18 k-points, spin-polarised, 6 steps): 6.1 min on 16 vCPUs (AMD EPYC)", "notes_on_the_results": {"notes": ["Its formation energy is from ferromagnetic hcp Gd (space group P6_3/mmc), hcp Sc (space group P6_3/mmc, ferromagnetic in the lowest state that our search found in HSEsol, unlike the real metal) and O₂ molecules."]}}, {"method": "PBE0", "program": "our DFT code", "values": {"formation energy": -3.661}, "magnetic_order": "antiferromagnetic, undecided", "vCPU_hours": 4.3, "longest_run": "Our DFT code, PBE0 relaxation (20 atoms, 18 k-points, spin-polarised, 4 steps): 1.9 min on 16 vCPUs (Intel Xeon)", "notes_on_the_results": {"notes": ["Its formation energy is from ferromagnetic hcp Gd (space group P6_3/mmc), hcp Sc (space group P6_3/mmc, ferromagnetic in the lowest state that our search found in PBE0, unlike the real metal) and O₂ molecules."]}}, {"method": "r²SCAN0", "program": "our DFT code", "values": {"formation energy": -3.859}, "magnetic_order": "antiferromagnetic, undecided", "vCPU_hours": 5.7, "longest_run": "Our DFT code, r²SCAN0 relaxation (20 atoms, 18 k-points, spin-polarised, 5 steps): 3.0 min on 16 vCPUs (Intel Xeon)", "notes_on_the_results": {"notes": ["Its formation energy is from hcp Gd (space group P6_3/mmc, antiferromagnetic in the lowest state that our search found in r²SCAN0, unlike the real metal), hcp Sc (space group P6_3/mmc, ferromagnetic in the lowest state that our search found in r²SCAN0, unlike the real metal) and O₂ molecules."]}}, {"method": "r²SCANh", "program": "our DFT code", "values": {"formation energy": -3.825}, "magnetic_order": "antiferromagnetic", "vCPU_hours": 4.5, "longest_run": "Our DFT code, r²SCANh single point (20 atoms, 18 k-points, spin-polarised): 3.1 min on 16 vCPUs (AMD EPYC)", "notes_on_the_results": {"notes": ["Its formation energy is from ferromagnetic hcp Gd (space group P6_3/mmc), hcp Sc (space group P6_3/mmc, ferromagnetic in the lowest state that our search found in r²SCANh, unlike the real metal; the moments lower it by about 75 meV per atom) and O₂ molecules."]}}]}, "without_a_value": [{"methods": ["AM05 in VASP"], "why": "It ran, and gave no value of this that we count. Its report says: Elemental O couldn't be calculated in AM05, so there is no formation energy."}, {"methods": ["SCAN in VASP"], "why": "Our set-up doesn't run it."}, {"methods": ["revTPSS in VASP"], "why": "Our set-up doesn't run it."}, {"methods": ["MS2 in VASP"], "why": "Our set-up doesn't run it."}, {"methods": ["r²SCAN-L in VASP"], "why": "Our set-up doesn't run it."}, {"methods": ["OFR2 in VASP"], "why": "Our set-up doesn't run it."}]}